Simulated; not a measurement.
{"series": "Co(iPr-amd)* + H* → Co* + HiPr-amd* (HiPr-amd is N,N'-diisopropylacetamidine, C8H18N2) (iPr-amd is N,N'-diisopropylacetamidinate, C8H17N2), on the clean faces of conductors", "what_changes": "the face", "about": "These values are gathered from the members' own records, and the series may have further members that aren't given here. A pair of members is compared in the methods that have both. The methods disagree on it if two put it in opposite orders, each by more than any stated margin, and it's otherwise too close to tell if one is within that margin. Signs are counted likewise. A percentage is null where the mean size is within the margin. Agreement between methods doesn't show that they're right.", "quantities": [{"quantity": "the reaction's energy, in eV", "methods_and_checks": ["Plane-wave PAW DFT. rev-vdW-DF2 made the structures and vibrations, from starts that learned potentials proposed, and r²SCAN+rVV10, optB88-vdW and RPBE are single points on those structures. optB88-vdW is close kin to rev-vdW-DF2, so their agreement shows little, and RPBE has no dispersion, so it binds large fragments too weakly. A star marks what is adsorbed. Each fragment is alone in its cell on a clean face, where a film that grows is crowded and rough. Energies are electronic, with no zero-point energy unless they say so. Against 9 binding energies of H, O and small molecules on Ru, Rh and Ir, derived from measurements, the mean absolute error was 0.33 eV (29% of the mean size) in rev-vdW-DF2, 0.49 (43%) in r²SCAN+rVV10, 0.33 (29%) in optB88-vdW and 0.29 (25%) in RPBE. In rev-vdW-DF2, all of them were too strong. RPBE's error is mostly that of NH₃ and two alkanes, which it binds too weakly or not at all. In rev-vdW-DF2, 7 differences between them of over 0.2 eV (0.61 on average) were 25% off, and 100% had the right sign. So rev-vdW-DF2 missed our pass mark (0.2 eV and 25%, with differences under 50% off and 85% right in sign). Trends between faces are barely tested. No measured case had a halogen, a precursor or a large ligand, or was on Mo or a compound. In all 26 whole reactions that were checked against tabulated enthalpies (of metal halides, carbonyls and RuO₄), all four methods put the way from the gaseous precursor to the film too far uphill, by a mean 1.6 to 1.9 eV a molecule (47% to 57% of the mean size). Their spread doesn't show this error, and how it's shared among the steps is unknown."], "members": [{"member": "Co(0001)", "rev-vdW-DF2": 0.46, "r²SCAN+rVV10": 0.77, "optB88-vdW": 0.5, "RPBE": 0.72}, {"member": "CoAl(110)", "note": "Co(iPr-amd)* has a moment, but r²SCAN+rVV10 would make the whole slab a magnet. So that method ran without spin, and its energy includes rev-vdW-DF2's change with spin, of -0.46 eV. Co(iPr-amd)* had the program's warning on its electronic state: unconfirmed state. Co* has a moment, but r²SCAN+rVV10 would make the whole slab a magnet. So that method ran without spin, and its energy includes rev-vdW-DF2's change with spin, of -0.68 eV. Co* has a moment in RPBE that differs from rev-vdW-DF2's by over 2 μB, so that energy may include the slab's own magnetism. Co* had the program's warning on its electronic state: unconfirmed state. HiPr-amd* had the program's warning on its electronic state: unconfirmed nonmagnetic state.", "rev-vdW-DF2": 0.64, "optB88-vdW": 0.7, "RPBE": 0.8}, {"member": "CoSi(100)", "note": "Co(iPr-amd)* has a moment, but r²SCAN+rVV10 would make the whole slab a magnet. So that method ran without spin, and its energy includes rev-vdW-DF2's change with spin, of -0.00 eV. Co* has a moment, but r²SCAN+rVV10 would make the whole slab a magnet. So that method ran without spin, and its energy includes rev-vdW-DF2's change with spin, of -0.08 eV.", "rev-vdW-DF2": 0.68, "r²SCAN+rVV10": 0.79, "optB88-vdW": 0.69, "RPBE": 0.7}, {"member": "CoSi₂(110)", "rev-vdW-DF2": -0.23, "r²SCAN+rVV10": -0.21, "optB88-vdW": -0.26, "RPBE": -0.08}, {"member": "CoSi₂(111)", "rev-vdW-DF2": 0.57, "r²SCAN+rVV10": 0.39, "optB88-vdW": 0.58, "RPBE": 0.49}]}, {"quantity": "the barrier, as the rise from the reactants to the highest of them, the top and the products, in eV", "methods_and_checks": ["Plane-wave PAW DFT. rev-vdW-DF2 made the structures and vibrations, from starts that learned potentials proposed, and r²SCAN+rVV10, optB88-vdW and RPBE are single points on those structures. optB88-vdW is close kin to rev-vdW-DF2, so their agreement shows little, and RPBE has no dispersion, so it binds large fragments too weakly. A star marks what is adsorbed. Each fragment is alone in its cell on a clean face, where a film that grows is crowded and rough. Energies are electronic, with no zero-point energy unless they say so. Against 15 barriers of small molecules on Ru, Rh, Ir and NiAl, derived from measurements (three are those of functionals that match molecular beams, one of them RPBE), the mean absolute error was 0.41 eV (46% of the mean size) in rev-vdW-DF2, 0.50 (55%) in r²SCAN+rVV10, 0.35 (39%) in optB88-vdW and 0.16 (18%) in RPBE. On average rev-vdW-DF2 put the 7 from the gas 0.56 eV (77%) too low, the 5 splittings on the surface 0.29 eV (31%) too low and the 3 recombinations 0.28 eV (22%) too high. In rev-vdW-DF2, 29 differences between them of over 0.2 eV (0.87 on average) were 58% off, and 86% had the right sign. So rev-vdW-DF2 missed our pass mark (0.2 eV and 25%, with differences under 50% off and 85% right in sign). RPBE met it. Trends between faces are barely tested. No measured case had a halogen, a precursor or a large ligand, or was on Mo or a silicide. In all 26 whole reactions that were checked against tabulated enthalpies (of metal halides, carbonyls and RuO₄), all four methods put the way from the gaseous precursor to the film too far uphill, by a mean 1.6 to 1.9 eV a molecule (47% to 57% of the mean size). Their spread doesn't show this error, and how it's shared among the steps is unknown."], "members": [{"member": "Co(0001)", "note": "The top changes the cell's moment by +0.2 μB in rev-vdW-DF2, but by +2.6 in r²SCAN+rVV10, so their magnetic states may differ. ", "rev-vdW-DF2": 1.57, "r²SCAN+rVV10": 1.82, "optB88-vdW": 1.65, "RPBE": 1.81}, {"member": "CoAl(110)", "note": "Co(iPr-amd)* has a moment, but r²SCAN+rVV10 would make the whole slab a magnet. So that method ran without spin, and its energy includes rev-vdW-DF2's change with spin, of -0.46 eV. Co(iPr-amd)* had the program's warning on its electronic state: unconfirmed state. Co* has a moment, but r²SCAN+rVV10 would make the whole slab a magnet. So that method ran without spin, and its energy includes rev-vdW-DF2's change with spin, of -0.68 eV. Co* has a moment in RPBE that differs from rev-vdW-DF2's by over 2 μB, so that energy may include the slab's own magnetism. Co* had the program's warning on its electronic state: unconfirmed state. HiPr-amd* had the program's warning on its electronic state: unconfirmed nonmagnetic state. The top has a moment, but r²SCAN+rVV10 would make the whole slab a magnet. So that method ran without spin, and its energy includes rev-vdW-DF2's change with spin, of -0.44 eV. The top has a moment in RPBE that differs from rev-vdW-DF2's by over 2 μB, so that energy may include the slab's own magnetism. ", "rev-vdW-DF2": 1.54, "r²SCAN+rVV10": 1.85, "optB88-vdW": 1.51, "RPBE": 1.22}, {"member": "CoSi(100)", "note": "On the lowest proposed path DFT couldn't converge this step's saddle, so the barrier is only an estimate, which may be too high or too low. Co(iPr-amd)* has a moment, but r²SCAN+rVV10 would make the whole slab a magnet. So that method ran without spin, and its energy includes rev-vdW-DF2's change with spin, of -0.00 eV. Co* has a moment, but r²SCAN+rVV10 would make the whole slab a magnet. So that method ran without spin, and its energy includes rev-vdW-DF2's change with spin, of -0.08 eV. The top has a moment, but r²SCAN+rVV10 would make the whole slab a magnet. So that method ran without spin, and its energy includes rev-vdW-DF2's change with spin, of -0.14 eV. ", "rev-vdW-DF2": 1.93, "r²SCAN+rVV10": 2.21, "optB88-vdW": 1.86, "RPBE": 1.63}, {"member": "CoSi₂(110)", "rev-vdW-DF2": 1.01, "r²SCAN+rVV10": 1.12, "optB88-vdW": 1.07, "RPBE": 1.01}, {"member": "CoSi₂(111)", "rev-vdW-DF2": 0.98, "r²SCAN+rVV10": 1.07, "optB88-vdW": 1.03, "RPBE": 1.04}], "agreement": {"margin": 0.05, "all methods but RPBE": {"on_each_member's_sign": {"agree": 5, "disagree": 0}, "on_each_pair's_order": {"agree": 8, "disagree": 0, "too_close_to_tell": 2}}, "all methods": {"on_each_member's_sign": {"agree": 5, "disagree": 0}, "on_each_pair's_order": {"agree": 7, "disagree": 1, "too_close_to_tell": 2}}, "r²SCAN+rVV10 against rev-vdW-DF2": {"on_each_member's_sign": {"agree": 5, "disagree": 0}, "on_each_pair's_order": {"agree": 8, "disagree": 0, "too_close_to_tell": 2}, "mean_difference": 0.208, "mean_absolute_difference_as_percent_of_the_mean_size": 14.8, "mean_absolute_difference_in_changes_between_members_as_percent_of_their_mean_size": 24.8}, "optB88-vdW against rev-vdW-DF2": {"on_each_member's_sign": {"agree": 5, "disagree": 0}, "on_each_pair's_order": {"agree": 8, "disagree": 0, "too_close_to_tell": 2}, "mean_difference": 0.018, "mean_absolute_difference_as_percent_of_the_mean_size": 4.1, "mean_absolute_difference_in_changes_between_members_as_percent_of_their_mean_size": 15.9}, "RPBE against rev-vdW-DF2": {"on_each_member's_sign": {"agree": 5, "disagree": 0}, "on_each_pair's_order": {"agree": 7, "disagree": 1, "too_close_to_tell": 2}, "mean_difference": -0.064, "mean_absolute_difference_as_percent_of_the_mean_size": 13.1, "mean_absolute_difference_in_changes_between_members_as_percent_of_their_mean_size": 60.2}}}]}